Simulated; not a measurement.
{"formula": "C6H17GeN3S3", "space_group": "P-1", "property": "spin–orbit splittings at the band edges", "method": {"name": "r²SCAN with spin–orbit coupling", "program": "dft", "known_error": "In our tests on 11 semiconductors with no atom heavier than tellurium, r²SCAN's split-off energies were typically 5% under the measured ones (in Carrier and Wei, arXiv:cond-mat/0403409), while its gaps are usually too narrow, and its spin splittings have had only one test against measurement (Sakano et al., arXiv:1205.3005)."}, "notes": ["The bands, and so the gap, were made self-consistent with spin–orbit coupling, with no atom moved.", "The crystal has an inversion, which with time reversal keeps every level twofold, so no band's spins are split.", "Coordinates of k are in the reciprocal axes of the conventional cell.", "The remaining notes are on the crystal's structure and ground state.", "In a crystal of molecules, the gap in r²SCAN+rVV10 was typically 35 to 45% narrower than by G₀W₀ in our tests."], "values": {"r²SCAN_gap_without_the_coupling_eV": 3.24, "r²SCAN_gap_with_the_coupling_eV": 3.24, "valence_top_at": "zone-boundary point k = (0, 0.5, 0)", "conduction_bottom_at": "zone-boundary point k = (0.5, 0, 0.5)", "valence_spin_splitting_meV": 0, "valence_spin_splitting_coefficient_α_eV_Å": 0, "conduction_spin_splitting_meV": 0, "conduction_spin_splitting_coefficient_α_eV_Å": 0}, "structure": {"cell": {"a": 7.407, "b": 8.076, "c": 10.282, "alpha": 73.72, "beta": 76.42, "gamma": 89.21}, "sites": [["N", "2i", 0.0542, 0.2967, 0.1547], ["N", "2i", 0.1741, 0.9342, 0.2774], ["N", "2i", 0.3477, 0.6932, 0.4653], ["H", "2i", 0.0399, 0.609, 0.8287], ["H", "2i", 0.038, 0.8888, 0.1296], ["H", "2i", 0.0709, 0.2158, 0.6081], ["H", "2i", 0.0772, 0.5851, 0.5652], ["H", "2i", 0.104, 0.6694, 0.31], ["H", "2i", 0.1179, 0.8466, 0.9121], ["H", "2i", 0.1395, 0.9117, 0.7296], ["H", "2i", 0.1309, 0.3429, 0.0512], ["H", "2i", 0.1429, 0.2856, 0.2212], ["H", "2i", 0.114, 0.8052, 0.558], ["H", "2i", 0.2164, 0.0543, 0.0619], ["H", "2i", 0.3742, 0.5957, 0.4156], ["H", "2i", 0.4178, 0.8306, 0.1796], ["H", "2i", 0.4004, 0.6554, 0.554], ["H", "2i", 0.4062, 0.1612, 0.6504], ["H", "2i", 0.4418, 0.0466, 0.1831], ["H", "2i", 0.4174, 0.9536, 0.4347], ["Ge", "2i", 0.4657, 0.5152, 0.8512], ["C", "2i", 0.0404, 0.8706, 0.8313], ["C", "2i", 0.0791, 0.7699, 0.3655], ["C", "2i", 0.1021, 0.996, 0.1523], ["C", "2i", 0.1428, 0.71, 0.4996], ["C", "2i", 0.3752, 0.9197, 0.2437], ["C", "2i", 0.4457, 0.8604, 0.3744], ["S", "2i", 0.2274, 0.3939, 0.8184], ["S", "2i", 0.3494, 0.3443, 0.3455], ["S", "2i", 0.3767, 0.6695, 1.0075]], "relaxed_in": "r²SCAN+rVV10", "starting_structure": "a measured one from the Crystallography Open Database"}, "ground_state": {"method": "r²SCAN+rVV10", "program": "dft", "energy_above_hull_meV_per_atom": 87, "magnetic_order": "none"}, "notes_on_the_results": {"notes": ["Without the coupling, neither edge is a threefold level that lies clear of the other bands, so no split-off energy is given."]}, "run_times": {"this_property": ["r²SCAN single point, 2 runs (60 atoms): 8 s (18 k-points) and 15 s (75 k-points) on 16 vCPUs (AMD EPYC).", "r²SCAN single point with band energies, 3 runs (60 atoms, 18 k-points): from 11 s (bands at 30 k-points) to 20 s (bands at 82 k-points) on 16 vCPUs (AMD EPYC), summing to 44 s.", "r²SCAN+SOC single point with band energies (60 atoms, 18 k-points, with a search for the band edges over many further k-points): 22 s on 16 vCPUs (AMD EPYC).", "Together these used 24 vCPU-minutes."]}}